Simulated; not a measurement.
{"material": "amorphous C₈₅Si₁₅ at 2.106 g/cm³", "nominal_atomic_percent": {"C": 85.0, "Si": 15.0}, "how_its_cells_were_made": "Learned potentials (NEPs) cooled 6 melts of about 100 atoms (starting temperature 3900 to 4600 K) at 140 to 640 K/ps, at the stated density. Of several coolings of each, the amorphous one of lowest energy was annealed by the learned potential PET-MAD. The amorphous ones were 5 from NEP89. VASP, in r²SCAN+rVV10 without spin, then relaxed each glass's atoms at 0 K. Springs hindered gas molecules from forming while it was hot. The density is an input. So fast a quench leaves far more dangling bonds than a real film has, and the composition may really crystallise or unmix.", "remarks": ["Some of these results are doubtful; see the notes after them."], "cell": "Number 1 of 5. One cell's values scatter about the glass's.", "atoms_in_the_cell": {"C": 85, "Si": 15}, "structure": {"method": "A learned potential's quench, last relaxed in r²SCAN+rVV10 by our DFT code.", "cubic_cell_side_angstrom": 10.438, "positions_angstrom": {"C": [[0.86, 6.54, 9.66], [1.34, 9.44, 4.27], [6.52, 2.34, 4.22], [0.71, 4.63, 7.52], [6.81, 9.84, 6.55], [9.22, 8.08, 2.98], [9.68, 3.15, 2.85], [2.68, 10.19, 7.88], [3.02, 3.73, 2.59], [4.1, 0.14, 1.48], [8.47, 2.57, 0.74], [7.46, 1.8, 0.14], [4.08, 4.96, 0.92], [5.46, 5.94, 8.28], [6.39, 1.11, 4.23], [8.97, 0.52, 3.94], [9.66, 9.2, 6.74], [0.34, 5.08, 4.43], [10.05, 4.5, 0.71], [4.93, 8.18, 1.86], [7.29, 8.81, 7.33], [4.26, 0.26, 9.67], [5.47, 5.31, 9.51], [8.55, 8.28, 6.82], [7.32, 4.81, 4.32], [4.67, 9.34, 1.01], [9.78, 0.18, 7.13], [3.74, 0.51, 2.75], [5.71, 2.75, 8.82], [0.85, 9.06, 9.41], [10.31, 7.21, 5.81], [4.87, 7.01, 7.6], [3.63, 2.1, 5.98], [9.98, 0.63, 8.46], [10.11, 4.37, 2.17], [7.75, 7.99, 3.55], [9.95, 2.84, 4.25], [9.95, 3.2, 9.21], [3.96, 1.05, 0.33], [0.84, 6.34, 5.07], [3.72, 7.73, 7.48], [0.31, 8.51, 6.2], [0.33, 5.25, 9.99], [2.92, 1.71, 2.85], [2.54, 7.79, 8.32], [6.86, 3.65, 4.23], [10.23, 2.44, 7.0], [0.18, 5.31, 3.06], [0.24, 4.39, 8.85], [5.19, 3.88, 9.58], [1.71, 6.61, 8.47], [3.73, 0.49, 8.36], [10.05, 2.1, 8.38], [2.0, 9.04, 8.61], [2.13, 6.12, 5.94], [7.75, 8.91, 0.51], [4.21, 3.7, 0.13], [3.61, 4.96, 2.28], [0.36, 9.83, 1.61], [1.59, 9.14, 5.74], [3.78, 5.83, 3.39], [6.66, 1.86, 9.34], [2.34, 10.31, 6.47], [2.87, 0.89, 5.68], [4.98, 5.92, 0.36], [0.08, 3.87, 5.09], [3.62, 2.44, 0.56], [3.04, 2.93, 3.76], [2.92, 2.62, 1.73], [3.46, 3.18, 5.06], [1.61, 5.73, 7.35], [10.04, 10.42, 0.52], [6.26, 0.55, 7.3], [9.42, 3.41, 0.08], [9.86, 1.32, 6.2], [0.56, 7.84, 10.26], [5.5, 7.0, 1.08], [4.98, 9.48, 10.07], [9.6, 1.54, 4.82], [10.42, 10.22, 9.59], [0.22, 3.68, 6.51], [6.77, 0.62, 8.59], [8.52, 1.0, 2.63], [8.86, 2.25, 2.13], [8.93, 7.05, 6.15]], "Si": [[8.18, 0.27, 0.93], [9.51, 8.34, 1.03], [4.8, 1.75, 7.42], [3.01, 7.84, 5.75], [6.74, 9.25, 9.24], [10.23, 9.67, 3.37], [3.78, 7.63, 3.3], [3.63, 5.11, 5.15], [7.36, 9.98, 4.69], [2.5, 0.29, 4.01], [1.63, 8.39, 1.58], [6.8, 8.0, 1.87], [0.49, 7.11, 3.26], [7.56, 6.53, 4.99], [5.61, 5.94, 6.31]]}}, "density": {"method": "It's an input.", "g_per_cm3": 2.11}, "pressure": {"method": "The static pressure at that density, in r²SCAN+rVV10 by our DFT code.", "known_error": "It was within 1.5 GPa of VASP's in 19 films. It depends on the quench, and isn't a prediction of a deposited film's stress.", "gpa": -4.7}, "thermal_conductivity": {"method": "Calculated by the harmonic theory of Allen and Feldman, in r²SCAN+rVV10 without spin, by our plane-wave PAW DFT code. That relaxed the cell's atoms again at its volume, to 0.003 eV/Å, and found its force constants by perturbation theory, at 500 eV and the k-point (¼, ¼, ¼). They were interpolated to 4×4×4 wavevectors. The long-ranged forces of the Born charges are left out in this cell, where the filled and empty levels at that k-point, which may be a defect's, lie within 0.5 eV, and the levels there are smeared by 0.05 eV. A mode's diffusivity sums its couplings to the others by the heat flux, and we gave that sum's delta function a Gaussian's standard deviation of 2.2 meV, which is four spacings of the lower half of the modes. The modes have Bose–Einstein statistics, and the structure is frozen at every temperature. Anharmonicity, the long free paths of sound waves, any electrons' heat and a film's interfaces are left out.", "known_error": "It failed its check, and can read far too low. For 17 films of silicon nitride, silicon and carbon at room temperature, it gave a median 0.7 of the measured value, and 0.4 to 1.0 for eight in ten. It told them apart no better than one constant does. Hydrogenated silicon came out at a third of the measured value, and a bulk diamond-like carbon at under a tenth. Three carbon films read 0.8 to 1.5 at room temperature, and 0.4 to 0.9 at 100 K.", "cautions": ["Some of these results are doubtful; see the notes after them."], "at_300_k_w_per_m_k": 1.21, "along_x_y_and_z_at_300_k_w_per_m_k": [0.589, 1.45, 1.58], "by_temperature_w_per_m_k": {"100 K": 0.417, "150 K": 0.679, "200 K": 0.896, "250 K": 1.07, "300 K": 1.21, "400 K": 1.4, "500 K": 1.53, "600 K": 1.61}, "notes_on_the_results": {"cautions": ["In this cell, halving or doubling the Gaussian changes the value at 100 K by 11%."]}}, "notes_on_the_results": {"remarks": ["1 of the 6 melts ended with crystallites or stacked layers, and is left out."]}, "run_times": ["r²SCAN+rVV10 relaxation, perturbation theory and Allen–Feldman sums in our DFT code (100 atoms): 270 s on 16 vCPUs (AMD EPYC)."]}